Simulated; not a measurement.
{"material": "amorphous Ta₀.₉Ga₀.₁O₂.₄ on 4H-SiC", "family": "amorphous insulators on GaN and silicon carbide", "design": {"channel": "4H-SiC", "host": "Ta", "guest": "Ga", "share": 0.1, "nitrogen": 0}, "what": "one periodic stack of amorphous Ta₀.₉Ga₀.₁O₂.₄ and 4H-SiC(0001), with two interfaces", "formula": "Ga3Ta25C120H24O79Si120", "method": "Quenched from the melt with the learned potential PET-MAD, and partly relaxed in r²SCAN with the channel's inner planes held. The barriers use this stack's line-up, HSE06 edges for the channel, and dielectric-dependent PBE0 edges for the vibrating glass. The channel is two mirrored halves, whose backs are capped with hydrogen and face each other across a gap.", "check_against_measurements": {"summary": "Barriers for holes were compared with 18 photoemission values from three groups, mostly of simple oxides on GaN. A change of insulator within one group's values was 0.63 eV off, against 1.03 eV for predicting no change, but among the metal oxides alone it was hardly better than predicting no change. Barriers for electrons failed the same check (1.6 eV off, no better than no change), and oxynitrides, the interface's own dipole and the other properties are unchecked.", "properties": {"barrier for holes": {"bar": "missed, with an error in a change of 0.63 eV, where 0.5 was allowed and predicting no change gives 1.03", "least_change_taken_as_resolved": "0.65 eV"}}, "failed": {"barrier for electrons": "an error in a change of 1.63 eV, against a bar of 0.50 and 1.60 for predicting no change"}}, "known_limit": "Against 12 measured cases on GaN and SiC, ten of this method's conduction edges were within about 0.8 eV, as often high as low. MgO's was about 3 eV too low, and that of an oxide of Al and Ti 1.5 eV too high. So a change in the barrier for electrons between insulators was no better than predicting none.", "caveats": ["By our own rule, a cell is partly crystallised if its cations' strongest Bragg peak is over half a perfect crystal's. Glassy ones have 0.15 to 0.4 of it, and some lie between.", "The hybrid's gaps of these glasses can miss those of real films by about 2 eV either way. Silica's is 9.9 eV against a measured 8.9 (Afanas'ev and Stesmans, 2000), and MgO's barriers on GaN are 2.3 eV for holes and 0.1 for electrons, against a measured 1.2 and 2.8 (Supardan and colleagues, 2019)."], "quench_ps": 13.8, "partly_crystallised": false, "strongest_bragg_peak_of_the_cations": 0.391, "barriers_ev": {"electrons": 0.421, "holes": 2.099}, "r2scan_gap_at_one_k_point_ev": 2.659, "largest_force_left_ev_angstrom": 0.128, "structure_from_learned_potential": {"lattice_angstrom": [[9.228, 5.328, 0.0], [-9.228, 5.328, 0.0], [0.0, 0.0, 45.9]], "sites_fractional": [["Si", 0.0038, 0.5073, 0.5978], ["Si", 0.1709, 0.8376, 0.5965], ["Si", 0.0034, 0.0068, 0.596], ["Si", 0.1702, 0.338, 0.5967], ["Si", 0.3343, 0.6686, 0.597], ["Si", 0.3351, 0.1645, 0.5976], ["Si", 0.5064, 0.5002, 0.5993], ["Si", 0.6729, 0.8384, 0.5964], ["Si", 0.5088, 0.0089, 0.5975], ["Si", 0.6739, 0.3382, 0.5967], ["Si", 0.8385, 0.6753, 0.5962], ["Si", 0.8376, 0.1728, 0.5983], ["C", 0.1693, 0.6704, 0.583], ["C", 0.3385, 0.0017, 0.5832], ["C", 0.1711, 0.1714, 0.5834], ["C", 0.3396, 0.5028, 0.5844], ["C", 0.5034, 0.8371, 0.5847], ["C", 0.5025, 0.3336, 0.5844], ["C", 0.6683, 0.6684, 0.5836], ["C", 0.8372, 0.0067, 0.583], ["C", 0.6737, 0.1721, 0.5828], ["C", 0.8383, 0.5074, 0.5835], ["C", 0.0049, 0.8403, 0.5827], ["C", 0.003, 0.3388, 0.584], ["Si", 0.1668, 0.6671, 0.5422], ["Si", 0.3344, 0.0003, 0.5422], ["Si", 0.1675, 0.1674, 0.5422], ["Si", 0.3348, 0.5003, 0.5427], ["Si", 0.5003, 0.8341, 0.5427], ["Si", 0.5001, 0.3333, 0.5428], ["Si", 0.6663, 0.6663, 0.5424], ["Si", 0.8339, 0.0016, 0.5421], ["Si", 0.668, 0.1675, 0.5422], ["Si", 0.8343, 0.5012, 0.5423], ["Si", 0.0008, 0.8345, 0.5419], ["Si", 0.9999, 0.3341, 0.5426], ["C", 0.1667, 0.5, 0.5286], ["C", 0.3333, 0.8333, 0.5286], ["C", 0.1667, 1.0, 0.5286], ["C", 0.3333, 0.3333, 0.5286], ["C", 0.5, 0.6667, 0.5286], ["C", 0.5, 0.1667, 0.5286], ["C", 0.6667, 0.5, 0.5286], ["C", 0.8333, 0.8333, 0.5286], ["C", 0.6667, 1.0, 0.5286], ["C", 0.8333, 0.3333, 0.5286], ["C", 0.0, 0.6667, 0.5286], ["C", 0.0, 0.1667, 0.5286], ["Si", 0.1667, 0.5, 0.4873], ["Si", 0.3333, 0.8333, 0.4873], ["Si", 0.1667, 1.0, 0.4873], ["Si", 0.3333, 0.3333, 0.4873], ["Si", 0.5, 0.6667, 0.4873], ["Si", 0.5, 0.1667, 0.4873], ["Si", 0.6667, 0.5, 0.4873], ["Si", 0.8333, 0.8333, 0.4873], ["Si", 0.6667, 1.0, 0.4873], ["Si", 0.8333, 0.3333, 0.4873], ["Si", 0.0, 0.6667, 0.4873], ["Si", 0.0, 0.1667, 0.4873], ["C", 0.1667, 0.6667, 0.4736], ["C", 0.3333, 0.0, 0.4736], ["C", 0.1667, 0.1667, 0.4736], ["C", 0.3333, 0.5, 0.4736], ["C", 0.5, 0.8333, 0.4736], ["C", 0.5, 0.3333, 0.4736], ["C", 0.6667, 0.6667, 0.4736], ["C", 0.8333, 0.0, 0.4736], ["C", 0.6667, 0.1667, 0.4736], ["C", 0.8333, 0.5, 0.4736], ["C", 0.0, 0.8333, 0.4736], ["C", 0.0, 0.3333, 0.4736], ["Si", 0.1667, 0.6667, 0.4325], ["Si", 0.3333, 0.0, 0.4325], ["Si", 0.1667, 0.1667, 0.4325], ["Si", 0.3333, 0.5, 0.4325], ["Si", 0.5, 0.8333, 0.4325], ["Si", 0.5, 0.3333, 0.4325], ["Si", 0.6667, 0.6667, 0.4325], ["Si", 0.8333, 0.0, 0.4325], ["Si", 0.6667, 0.1667, 0.4325], ["Si", 0.8333, 0.5, 0.4325], ["Si", 0.0, 0.8333, 0.4325], ["Si", 0.0, 0.3333, 0.4325], ["C", 1.0, 0.5, 0.4189], ["C", 0.1667, 0.8333, 0.4189], ["C", 0.0, 0.0, 0.4189], ["C", 0.1667, 0.3333, 0.4189], ["C", 0.3333, 0.6667, 0.4189], ["C", 0.3333, 0.1667, 0.4189], ["C", 0.5, 0.5, 0.4189], ["C", 0.6667, 0.8333, 0.4189], ["C", 0.5, 1.0, 0.4189], ["C", 0.6667, 0.3333, 0.4189], ["C", 0.8333, 0.6667, 0.4189], ["C", 0.8333, 0.1667, 0.4189], ["Si", 1.0, 0.5, 0.3776], ["Si", 0.1667, 0.8333, 0.3776], ["Si", 0.0, 0.0, 0.3776], ["Si", 0.1667, 0.3333, 0.3776], ["Si", 0.3333, 0.6667, 0.3776], ["Si", 0.3333, 0.1667, 0.3776], ["Si", 0.5, 0.5, 0.3776], ["Si", 0.6667, 0.8333, 0.3776], ["Si", 0.5, 1.0, 0.3776], ["Si", 0.6667, 0.3333, 0.3776], ["Si", 0.8333, 0.6667, 0.3776], ["Si", 0.8333, 0.1667, 0.3776], ["C", 0.1667, 0.6667, 0.3639], ["C", 0.3333, 0.0, 0.3639], ["C", 0.1667, 0.1667, 0.3639], ["C", 0.3333, 0.5, 0.3639], ["C", 0.5, 0.8333, 0.3639], ["C", 0.5, 0.3333, 0.3639], ["C", 0.6667, 0.6667, 0.3639], ["C", 0.8333, 0.0, 0.3639], ["C", 0.6667, 0.1667, 0.3639], ["C", 0.8333, 0.5, 0.3639], ["C", 0.0, 0.8333, 0.3639], ["C", 0.0, 0.3333, 0.3639], ["H", 0.1667, 0.6667, 0.3406], ["H", 0.3333, 0.0, 0.3406], ["H", 0.1667, 0.1667, 0.3406], ["H", 0.3333, 0.5, 0.3406], ["H", 0.5, 0.8333, 0.3406], ["H", 0.5, 0.3333, 0.3406], ["H", 0.6667, 0.6667, 0.3406], ["H", 0.8333, 0.0, 0.3406], ["H", 0.6667, 0.1667, 0.3406], ["H", 0.8333, 0.5, 0.3406], ["H", 0.0, 0.8333, 0.3406], ["H", 0.0, 0.3333, 0.3406], ["Si", 0.9968, 0.5006, 0.999], ["Si", 0.1645, 0.8323, 0.9989], ["Si", 0.9953, 0.9995, 0.9997], ["Si", 0.1654, 0.3358, 0.0003], ["Si", 0.3339, 0.6655, 0.0005], ["Si", 0.3284, 0.1662, 0.0017], ["Si", 0.4928, 0.4953, 0.9994], ["Si", 0.6663, 0.836, 0.0004], ["Si", 0.4963, 0.9945, 0.9992], ["Si", 0.6527, 0.3277, 0.9972], ["Si", 0.8293, 0.666, 0.9992], ["Si", 0.8302, 0.1682, 0.0013], ["C", 0.165, 0.6658, 0.0129], ["C", 0.3308, 0.9979, 0.0131], ["C", 0.1606, 0.1657, 0.0137], ["C", 0.3311, 0.4995, 0.0145], ["C", 0.4986, 0.8318, 0.0143], ["C", 0.4959, 0.3328, 0.0144], ["C", 0.663, 0.6655, 0.0124], ["C", 0.8317, 0.0015, 0.0144], ["C", 0.6614, 0.1659, 0.0124], ["C", 0.8264, 0.4962, 0.0118], ["C", 0.9974, 0.8328, 0.0128], ["C", 0.9975, 0.3351, 0.0132], ["Si", 0.1663, 0.6665, 0.0545], ["Si", 0.333, 0.9992, 0.0546], ["Si", 0.1653, 0.1665, 0.0549], ["Si", 0.3333, 0.4999, 0.0551], ["Si", 0.4998, 0.8331, 0.055], ["Si", 0.5, 0.3337, 0.0549], ["Si", 0.6659, 0.6662, 0.0543], ["Si", 0.8332, 0.0002, 0.0551], ["Si", 0.6653, 0.1668, 0.0543], ["Si", 0.8316, 0.4988, 0.0539], ["Si", 0.9996, 0.8333, 0.0544], ["Si", 0.9998, 0.3341, 0.0547], ["C", 0.1667, 0.5, 0.0685], ["C", 0.3333, 0.8333, 0.0685], ["C", 0.1667, 1.0, 0.0685], ["C", 0.3333, 0.3333, 0.0685], ["C", 0.5, 0.6667, 0.0685], ["C", 0.5, 0.1667, 0.0685], ["C", 0.6667, 0.5, 0.0685], ["C", 0.8333, 0.8333, 0.0685], ["C", 0.6667, 1.0, 0.0685], ["C", 0.8333, 0.3333, 0.0685], ["C", 0.0, 0.6667, 0.0685], ["C", 0.0, 0.1667, 0.0685], ["Si", 0.1667, 0.5, 0.1097], ["Si", 0.3333, 0.8333, 0.1097], ["Si", 0.1667, 1.0, 0.1097], ["Si", 0.3333, 0.3333, 0.1097], ["Si", 0.5, 0.6667, 0.1097], ["Si", 0.5, 0.1667, 0.1097], ["Si", 0.6667, 0.5, 0.1097], ["Si", 0.8333, 0.8333, 0.1097], ["Si", 0.6667, 1.0, 0.1097], ["Si", 0.8333, 0.3333, 0.1097], ["Si", 0.0, 0.6667, 0.1097], ["Si", 0.0, 0.1667, 0.1097], ["C", 0.1667, 0.6667, 0.1235], ["C", 0.3333, 0.0, 0.1235], ["C", 0.1667, 0.1667, 0.1235], ["C", 0.3333, 0.5, 0.1235], ["C", 0.5, 0.8333, 0.1235], ["C", 0.5, 0.3333, 0.1235], ["C", 0.6667, 0.6667, 0.1235], ["C", 0.8333, 0.0, 0.1235], ["C", 0.6667, 0.1667, 0.1235], ["C", 0.8333, 0.5, 0.1235], ["C", 0.0, 0.8333, 0.1235], ["C", 0.0, 0.3333, 0.1235], ["Si", 0.1667, 0.6667, 0.1646], ["Si", 0.3333, 0.0, 0.1646], ["Si", 0.1667, 0.1667, 0.1646], ["Si", 0.3333, 0.5, 0.1646], ["Si", 0.5, 0.8333, 0.1646], ["Si", 0.5, 0.3333, 0.1646], ["Si", 0.6667, 0.6667, 0.1646], ["Si", 0.8333, 0.0, 0.1646], ["Si", 0.6667, 0.1667, 0.1646], ["Si", 0.8333, 0.5, 0.1646], ["Si", 0.0, 0.8333, 0.1646], ["Si", 0.0, 0.3333, 0.1646], ["C", 1.0, 0.5, 0.1782], ["C", 0.1667, 0.8333, 0.1782], ["C", 0.0, 0.0, 0.1782], ["C", 0.1667, 0.3333, 0.1782], ["C", 0.3333, 0.6667, 0.1782], ["C", 0.3333, 0.1667, 0.1782], ["C", 0.5, 0.5, 0.1782], ["C", 0.6667, 0.8333, 0.1782], ["C", 0.5, 1.0, 0.1782], ["C", 0.6667, 0.3333, 0.1782], ["C", 0.8333, 0.6667, 0.1782], ["C", 0.8333, 0.1667, 0.1782], ["Si", 1.0, 0.5, 0.2194], ["Si", 0.1667, 0.8333, 0.2194], ["Si", 0.0, 0.0, 0.2194], ["Si", 0.1667, 0.3333, 0.2194], ["Si", 0.3333, 0.6667, 0.2194], ["Si", 0.3333, 0.1667, 0.2194], ["Si", 0.5, 0.5, 0.2194], ["Si", 0.6667, 0.8333, 0.2194], ["Si", 0.5, 1.0, 0.2194], ["Si", 0.6667, 0.3333, 0.2194], ["Si", 0.8333, 0.6667, 0.2194], ["Si", 0.8333, 0.1667, 0.2194], ["C", 0.1667, 0.6667, 0.2332], ["C", 0.3333, 0.0, 0.2332], ["C", 0.1667, 0.1667, 0.2332], ["C", 0.3333, 0.5, 0.2332], ["C", 0.5, 0.8333, 0.2332], ["C", 0.5, 0.3333, 0.2332], ["C", 0.6667, 0.6667, 0.2332], ["C", 0.8333, 0.0, 0.2332], ["C", 0.6667, 0.1667, 0.2332], ["C", 0.8333, 0.5, 0.2332], ["C", 0.0, 0.8333, 0.2332], ["C", 0.0, 0.3333, 0.2332], ["H", 0.1667, 0.6667, 0.2565], ["H", 0.3333, 0.0, 0.2565], ["H", 0.1667, 0.1667, 0.2565], ["H", 0.3333, 0.5, 0.2565], ["H", 0.5, 0.8333, 0.2565], ["H", 0.5, 0.3333, 0.2565], ["H", 0.6667, 0.6667, 0.2565], ["H", 0.8333, 0.0, 0.2565], ["H", 0.6667, 0.1667, 0.2565], ["H", 0.8333, 0.5, 0.2565], ["H", 0.0, 0.8333, 0.2565], ["H", 0.0, 0.3333, 0.2565], ["O", 0.1594, 0.4687, 0.912], ["O", 0.1741, 0.144, 0.6784], ["O", 0.472, 0.4787, 0.964], ["O", 0.5347, 0.9692, 0.8194], ["O", 0.4773, 0.6511, 0.8205], ["O", 0.3803, 0.5515, 0.7467], ["O", 0.353, 0.6647, 0.9645], ["Ta", 0.2279, 0.0673, 0.7675], ["Ga", 0.2379, 0.8934, 0.9269], ["O", 0.6907, 0.3419, 0.6316], ["Ta", 0.0107, 0.3302, 0.8876], ["O", 0.8672, 0.9764, 0.788], ["Ta", 0.818, 0.5234, 0.7796], ["O", 0.6763, 0.5087, 0.8587], ["O", 0.8218, 0.4939, 0.9105], ["O", 0.0515, 0.018, 0.7419], ["O", 0.5475, 0.2572, 0.6763], ["O", 0.6333, 0.2229, 0.7287], ["O", 0.5126, 0.484, 0.7041], ["O", 0.8499, 0.6973, 0.6318], ["O", 0.0637, 0.7619, 0.9106], ["Ta", 0.8643, 0.9873, 0.7483], ["O", 0.6336, 0.4906, 0.7954], ["Ta", 0.4894, 0.0133, 0.7251], ["O", 0.9754, 0.9986, 0.9635], ["O", 0.176, 0.3562, 0.9651], ["O", 0.7009, 0.8119, 0.7367], ["O", 0.4707, 0.6552, 0.9185], ["Ta", 0.8234, 0.841, 0.6607], ["O", 0.8548, 0.1532, 0.7384], ["Ta", 0.6703, 0.1828, 0.6603], ["O", 0.7506, 0.3094, 0.7813], ["O", 0.8789, 0.0195, 0.681], ["O", 0.8337, 0.168, 0.9648], ["O", 0.8089, 0.2481, 0.887], ["O", 0.1596, 0.3374, 0.6326], ["O", 0.5656, 0.2783, 0.8992], ["Ta", 0.7167, 0.36, 0.8738], ["O", 0.6993, 0.8467, 0.6314], ["Ta", 0.2173, 0.5287, 0.7675], ["Ta", 0.9407, 0.8728, 0.8141], ["O", 0.3203, 0.1373, 0.6326], ["O", 0.8404, 0.1789, 0.6351], ["O", 0.8365, 0.507, 0.7399], ["O", 0.9699, 0.4867, 0.8653], ["O", 0.9829, 0.1663, 0.9115], ["O", 0.0945, 0.3078, 0.8548], ["O", 0.2913, 0.7138, 0.7815], ["O", 0.3567, 0.3535, 0.9162], ["O", 0.5207, 0.4913, 0.6352], ["O", 0.5354, 0.0379, 0.6325], ["Ta", 0.8336, 0.3237, 0.7287], ["O", 0.9855, 0.5581, 0.8028], ["O", 0.8346, 0.6678, 0.963], ["O", 0.7549, 0.755, 0.8301], ["Ta", 0.5841, 0.5585, 0.8286], ["O", 0.0113, 0.7812, 0.8424], ["Ga", 0.9678, 0.6464, 0.6597], ["Ta", 0.3199, 0.4849, 0.9366], ["O", 0.3306, 0.9726, 0.6863], ["O", 0.4919, 0.9702, 0.964], ["O", 0.2221, 0.2322, 0.7818], ["O", 0.0884, 0.3533, 0.6837], ["O", 0.3863, 0.3703, 0.8343], ["O", 0.687, 0.9559, 0.9158], ["O", 0.8327, 0.3159, 0.6883], ["Ta", 0.5125, 0.6734, 0.7161], ["O", 0.1529, 0.8192, 0.9634], ["O", 0.3666, 0.841, 0.9134], ["O", 0.1694, 0.4215, 0.8022], ["O", 0.6653, 0.73, 0.6833], ["O", 0.2589, 0.7213, 0.8413], ["Ta", 0.1943, 0.5444, 0.6645], ["O", 0.4138, 0.1456, 0.7917], ["O", 0.0014, 0.0171, 0.632], ["O", 0.6157, 0.3114, 0.9619], ["Ta", 0.592, 0.4491, 0.6716], ["O", 0.0119, 0.5223, 0.6336], ["Ta", 0.2102, 0.9916, 0.6626], ["Ta", 0.0392, 0.1861, 0.663], ["O", 0.8797, 0.723, 0.7833], ["O", 0.314, 0.6535, 0.6321], ["Ta", 0.0638, 0.6416, 0.8391], ["O", 0.114, 0.6418, 0.6818], ["Ta", 0.1961, 0.2748, 0.8218], ["O", 0.5553, 0.024, 0.7639], ["O", 0.3228, 0.1697, 0.9669], ["O", 0.0052, 0.8411, 0.6745], ["Ta", 0.505, 0.8337, 0.9354], ["O", 0.0705, 0.0717, 0.8293], ["O", 0.9952, 0.5109, 0.9629], ["O", 0.1667, 0.841, 0.6322], ["O", 0.6529, 0.2567, 0.8377], ["Ga", 0.4112, 0.7777, 0.8152], ["Ta", 0.4475, 0.2564, 0.9337], ["Ta", 0.9433, 0.6201, 0.937], ["O", 0.4612, 0.8193, 0.7219], ["Ta", 0.8537, 0.0431, 0.94], ["O", 0.325, 0.0794, 0.9172], ["Ta", 0.5806, 0.1421, 0.8002], ["O", 0.3276, 0.03, 0.7383], ["O", 0.3581, 0.603, 0.6867], ["O", 0.6092, 0.0445, 0.6892], ["O", 0.1288, 0.9179, 0.7919], ["O", 0.7873, 0.5483, 0.6781], ["O", 0.6778, 0.8584, 0.9648], ["O", 0.0506, 0.4495, 0.745]]}, "structure_after_r2scan": {"lattice_angstrom": [[9.228, 5.328, 0.0], [-9.228, 5.328, 0.0], [0.0, 0.0, 45.9]], "sites_fractional": [["Si", 0.0031, 0.5046, 0.5977], ["Si", 0.1703, 0.8352, 0.5964], ["Si", 0.0027, 0.0045, 0.5959], ["Si", 0.1692, 0.3363, 0.5967], ["Si", 0.3342, 0.6668, 0.5969], ["Si", 0.3345, 0.1627, 0.5975], ["Si", 0.5059, 0.4978, 0.5988], ["Si", 0.6719, 0.8356, 0.5963], ["Si", 0.5065, 0.0051, 0.5971], ["Si", 0.6712, 0.3352, 0.5971], ["Si", 0.8375, 0.6724, 0.5962], ["Si", 0.8361, 0.1698, 0.5981], ["C", 0.1688, 0.6685, 0.583], ["C", 0.3374, 1.0, 0.5832], ["C", 0.1706, 0.1698, 0.5836], ["C", 0.3388, 0.5009, 0.5845], ["C", 0.5029, 0.8348, 0.5845], ["C", 0.5014, 0.3313, 0.5842], ["C", 0.6679, 0.6665, 0.5835], ["C", 0.8362, 0.0042, 0.5831], ["C", 0.6722, 0.1701, 0.5831], ["C", 0.8366, 0.5041, 0.5838], ["C", 0.0041, 0.8379, 0.5829], ["C", 0.0021, 0.3364, 0.5841], ["Si", 0.1667, 0.6669, 0.5422], ["Si", 0.3342, 0.9999, 0.5422], ["Si", 0.1675, 0.1673, 0.5423], ["Si", 0.3346, 0.4999, 0.5427], ["Si", 0.5002, 0.8335, 0.5426], ["Si", 0.4998, 0.3327, 0.5427], ["Si", 0.6663, 0.666, 0.5423], ["Si", 0.8337, 0.0012, 0.5421], ["Si", 0.6679, 0.1673, 0.5422], ["Si", 0.8339, 0.5007, 0.5424], ["Si", 0.0006, 0.8341, 0.542], ["Si", 0.9998, 0.3337, 0.5426], ["C", 0.1667, 0.5, 0.5286], ["C", 0.3333, 0.8333, 0.5286], ["C", 0.1667, 1.0, 0.5286], ["C", 0.3333, 0.3333, 0.5286], ["C", 0.5, 0.6667, 0.5286], ["C", 0.5, 0.1667, 0.5286], ["C", 0.6667, 0.5, 0.5286], ["C", 0.8333, 0.8333, 0.5286], ["C", 0.6667, 1.0, 0.5286], ["C", 0.8333, 0.3333, 0.5286], ["C", 0.0, 0.6667, 0.5286], ["C", 0.0, 0.1667, 0.5286], ["Si", 0.1667, 0.5, 0.4873], ["Si", 0.3333, 0.8333, 0.4873], ["Si", 0.1667, 1.0, 0.4873], ["Si", 0.3333, 0.3333, 0.4873], ["Si", 0.5, 0.6667, 0.4873], ["Si", 0.5, 0.1667, 0.4873], ["Si", 0.6667, 0.5, 0.4873], ["Si", 0.8333, 0.8333, 0.4873], ["Si", 0.6667, 1.0, 0.4873], ["Si", 0.8333, 0.3333, 0.4873], ["Si", 0.0, 0.6667, 0.4873], ["Si", 0.0, 0.1667, 0.4873], ["C", 0.1667, 0.6667, 0.4736], ["C", 0.3333, 0.0, 0.4736], ["C", 0.1667, 0.1667, 0.4736], ["C", 0.3333, 0.5, 0.4736], ["C", 0.5, 0.8333, 0.4736], ["C", 0.5, 0.3333, 0.4736], ["C", 0.6667, 0.6667, 0.4736], ["C", 0.8333, 0.0, 0.4736], ["C", 0.6667, 0.1667, 0.4736], ["C", 0.8333, 0.5, 0.4736], ["C", 0.0, 0.8333, 0.4736], ["C", 0.0, 0.3333, 0.4736], ["Si", 0.1667, 0.6667, 0.4325], ["Si", 0.3333, 0.0, 0.4325], ["Si", 0.1667, 0.1667, 0.4325], ["Si", 0.3333, 0.5, 0.4325], ["Si", 0.5, 0.8333, 0.4325], ["Si", 0.5, 0.3333, 0.4325], ["Si", 0.6667, 0.6667, 0.4325], ["Si", 0.8333, 0.0, 0.4325], ["Si", 0.6667, 0.1667, 0.4325], ["Si", 0.8333, 0.5, 0.4325], ["Si", 0.0, 0.8333, 0.4325], ["Si", 0.0, 0.3333, 0.4325], ["C", 1.0, 0.5, 0.4189], ["C", 0.1667, 0.8333, 0.4189], ["C", 0.0, 0.0, 0.4189], ["C", 0.1667, 0.3333, 0.4189], ["C", 0.3333, 0.6667, 0.4189], ["C", 0.3333, 0.1667, 0.4189], ["C", 0.5, 0.5, 0.4189], ["C", 0.6667, 0.8333, 0.4189], ["C", 0.5, 1.0, 0.4189], ["C", 0.6667, 0.3333, 0.4189], ["C", 0.8333, 0.6667, 0.4189], ["C", 0.8333, 0.1667, 0.4189], ["Si", 1.0, 0.5, 0.3776], ["Si", 0.1667, 0.8333, 0.3776], ["Si", 0.0, 0.0, 0.3776], ["Si", 0.1667, 0.3333, 0.3776], ["Si", 0.3333, 0.6667, 0.3776], ["Si", 0.3333, 0.1667, 0.3776], ["Si", 0.5, 0.5, 0.3776], ["Si", 0.6667, 0.8333, 0.3776], ["Si", 0.5, 1.0, 0.3776], ["Si", 0.6667, 0.3333, 0.3776], ["Si", 0.8333, 0.6667, 0.3776], ["Si", 0.8333, 0.1667, 0.3776], ["C", 0.1667, 0.6667, 0.3639], ["C", 0.3333, 0.0, 0.3639], ["C", 0.1667, 0.1667, 0.3639], ["C", 0.3333, 0.5, 0.3639], ["C", 0.5, 0.8333, 0.3639], ["C", 0.5, 0.3333, 0.3639], ["C", 0.6667, 0.6667, 0.3639], ["C", 0.8333, 0.0, 0.3639], ["C", 0.6667, 0.1667, 0.3639], ["C", 0.8333, 0.5, 0.3639], ["C", 0.0, 0.8333, 0.3639], ["C", 0.0, 0.3333, 0.3639], ["H", 0.1667, 0.6667, 0.3406], ["H", 0.3333, 0.0, 0.3406], ["H", 0.1667, 0.1667, 0.3406], ["H", 0.3333, 0.5, 0.3406], ["H", 0.5, 0.8333, 0.3406], ["H", 0.5, 0.3333, 0.3406], ["H", 0.6667, 0.6667, 0.3406], ["H", 0.8333, 0.0, 0.3406], ["H", 0.6667, 0.1667, 0.3406], ["H", 0.8333, 0.5, 0.3406], ["H", 0.0, 0.8333, 0.3406], ["H", 0.0, 0.3333, 0.3406], ["Si", 0.9957, 0.4978, 0.9992], ["Si", 0.1635, 0.8306, 0.9989], ["Si", 0.9945, 0.9963, 0.0003], ["Si", 0.1665, 0.3345, 0.0004], ["Si", 0.3329, 0.6637, 0.0004], ["Si", 0.3283, 0.1646, 0.0018], ["Si", 0.4942, 0.4971, 0.0008], ["Si", 0.6653, 0.8338, 0.0009], ["Si", 0.4956, 0.9931, 0.9992], ["Si", 0.6517, 0.3249, 0.9973], ["Si", 0.8288, 0.6635, 0.9993], ["Si", 0.8306, 0.1663, 0.0011], ["C", 0.1642, 0.664, 0.0127], ["C", 0.3306, 0.9967, 0.0132], ["C", 0.1607, 0.164, 0.0136], ["C", 0.3305, 0.4989, 0.015], ["C", 0.4976, 0.8303, 0.0142], ["C", 0.4956, 0.3318, 0.0144], ["C", 0.6644, 0.6654, 0.013], ["C", 0.8311, 1.0, 0.0145], ["C", 0.6618, 0.164, 0.0123], ["C", 0.8258, 0.4941, 0.0119], ["C", 0.9966, 0.8303, 0.013], ["C", 0.9977, 0.3331, 0.0131], ["Si", 0.1663, 0.6661, 0.0544], ["Si", 0.3329, 0.9989, 0.0545], ["Si", 0.1653, 0.1662, 0.0548], ["Si", 0.3328, 0.4999, 0.0553], ["Si", 0.4995, 0.8327, 0.055], ["Si", 0.4999, 0.3333, 0.055], ["Si", 0.6664, 0.6664, 0.0546], ["Si", 0.833, 0.0, 0.0552], ["Si", 0.6655, 0.1664, 0.0542], ["Si", 0.8313, 0.4983, 0.0539], ["Si", 0.9995, 0.8327, 0.0544], ["Si", 0.9998, 0.3336, 0.0547], ["C", 0.1667, 0.5, 0.0685], ["C", 0.3333, 0.8333, 0.0685], ["C", 0.1667, 1.0, 0.0685], ["C", 0.3333, 0.3333, 0.0685], ["C", 0.5, 0.6667, 0.0685], ["C", 0.5, 0.1667, 0.0685], ["C", 0.6667, 0.5, 0.0685], ["C", 0.8333, 0.8333, 0.0685], ["C", 0.6667, 1.0, 0.0685], ["C", 0.8333, 0.3333, 0.0685], ["C", 0.0, 0.6667, 0.0685], ["C", 0.0, 0.1667, 0.0685], ["Si", 0.1667, 0.5, 0.1097], ["Si", 0.3333, 0.8333, 0.1097], ["Si", 0.1667, 1.0, 0.1097], ["Si", 0.3333, 0.3333, 0.1097], ["Si", 0.5, 0.6667, 0.1097], ["Si", 0.5, 0.1667, 0.1097], ["Si", 0.6667, 0.5, 0.1097], ["Si", 0.8333, 0.8333, 0.1097], ["Si", 0.6667, 1.0, 0.1097], ["Si", 0.8333, 0.3333, 0.1097], ["Si", 0.0, 0.6667, 0.1097], ["Si", 0.0, 0.1667, 0.1097], ["C", 0.1667, 0.6667, 0.1235], ["C", 0.3333, 0.0, 0.1235], ["C", 0.1667, 0.1667, 0.1235], ["C", 0.3333, 0.5, 0.1235], ["C", 0.5, 0.8333, 0.1235], ["C", 0.5, 0.3333, 0.1235], ["C", 0.6667, 0.6667, 0.1235], ["C", 0.8333, 0.0, 0.1235], ["C", 0.6667, 0.1667, 0.1235], ["C", 0.8333, 0.5, 0.1235], ["C", 0.0, 0.8333, 0.1235], ["C", 0.0, 0.3333, 0.1235], ["Si", 0.1667, 0.6667, 0.1646], ["Si", 0.3333, 0.0, 0.1646], ["Si", 0.1667, 0.1667, 0.1646], ["Si", 0.3333, 0.5, 0.1646], ["Si", 0.5, 0.8333, 0.1646], ["Si", 0.5, 0.3333, 0.1646], ["Si", 0.6667, 0.6667, 0.1646], ["Si", 0.8333, 0.0, 0.1646], ["Si", 0.6667, 0.1667, 0.1646], ["Si", 0.8333, 0.5, 0.1646], ["Si", 0.0, 0.8333, 0.1646], ["Si", 0.0, 0.3333, 0.1646], ["C", 1.0, 0.5, 0.1782], ["C", 0.1667, 0.8333, 0.1782], ["C", 0.0, 0.0, 0.1782], ["C", 0.1667, 0.3333, 0.1782], ["C", 0.3333, 0.6667, 0.1782], ["C", 0.3333, 0.1667, 0.1782], ["C", 0.5, 0.5, 0.1782], ["C", 0.6667, 0.8333, 0.1782], ["C", 0.5, 1.0, 0.1782], ["C", 0.6667, 0.3333, 0.1782], ["C", 0.8333, 0.6667, 0.1782], ["C", 0.8333, 0.1667, 0.1782], ["Si", 1.0, 0.5, 0.2194], ["Si", 0.1667, 0.8333, 0.2194], ["Si", 0.0, 0.0, 0.2194], ["Si", 0.1667, 0.3333, 0.2194], ["Si", 0.3333, 0.6667, 0.2194], ["Si", 0.3333, 0.1667, 0.2194], ["Si", 0.5, 0.5, 0.2194], ["Si", 0.6667, 0.8333, 0.2194], ["Si", 0.5, 1.0, 0.2194], ["Si", 0.6667, 0.3333, 0.2194], ["Si", 0.8333, 0.6667, 0.2194], ["Si", 0.8333, 0.1667, 0.2194], ["C", 0.1667, 0.6667, 0.2332], ["C", 0.3333, 0.0, 0.2332], ["C", 0.1667, 0.1667, 0.2332], ["C", 0.3333, 0.5, 0.2332], ["C", 0.5, 0.8333, 0.2332], ["C", 0.5, 0.3333, 0.2332], ["C", 0.6667, 0.6667, 0.2332], ["C", 0.8333, 0.0, 0.2332], ["C", 0.6667, 0.1667, 0.2332], ["C", 0.8333, 0.5, 0.2332], ["C", 0.0, 0.8333, 0.2332], ["C", 0.0, 0.3333, 0.2332], ["H", 0.1667, 0.6667, 0.2565], ["H", 0.3333, 0.0, 0.2565], ["H", 0.1667, 0.1667, 0.2565], ["H", 0.3333, 0.5, 0.2565], ["H", 0.5, 0.8333, 0.2565], ["H", 0.5, 0.3333, 0.2565], ["H", 0.6667, 0.6667, 0.2565], ["H", 0.8333, 0.0, 0.2565], ["H", 0.6667, 0.1667, 0.2565], ["H", 0.8333, 0.5, 0.2565], ["H", 0.0, 0.8333, 0.2565], ["H", 0.0, 0.3333, 0.2565], ["O", 0.1657, 0.4472, 0.9116], ["O", 0.1724, 0.1378, 0.6789], ["O", 0.4792, 0.494, 0.9656], ["O", 0.5272, 0.9236, 0.8209], ["O", 0.4588, 0.6025, 0.8218], ["O", 0.3755, 0.5184, 0.7455], ["O", 0.3513, 0.6626, 0.9642], ["Ta", 0.2126, 0.0168, 0.7695], ["Ga", 0.2206, 0.8733, 0.9264], ["O", 0.68, 0.3346, 0.6326], ["Ta", 0.0159, 0.3056, 0.889], ["O", 0.8485, 0.9369, 0.7898], ["Ta", 0.8041, 0.4825, 0.7812], ["O", 0.664, 0.463, 0.8594], ["O", 0.8, 0.466, 0.9111], ["O", 0.0378, 0.975, 0.7445], ["O", 0.5496, 0.2408, 0.6775], ["O", 0.6238, 0.1871, 0.7298], ["O", 0.5183, 0.4687, 0.7008], ["O", 0.8476, 0.6914, 0.6321], ["O", 0.0522, 0.73, 0.9105], ["Ta", 0.852, 0.9495, 0.7502], ["O", 0.6191, 0.4495, 0.7967], ["Ta", 0.4807, 0.9793, 0.7252], ["O", 0.9715, 0.9893, 0.9643], ["O", 0.1822, 0.354, 0.9651], ["O", 0.6903, 0.7739, 0.7383], ["O", 0.4691, 0.6526, 0.918], ["Ta", 0.8226, 0.8362, 0.6602], ["O", 0.8476, 0.1189, 0.7402], ["Ta", 0.6638, 0.1615, 0.6607], ["O", 0.7406, 0.2725, 0.7828], ["O", 0.8785, 0.0143, 0.6809], ["O", 0.836, 0.1639, 0.9644], ["O", 0.8128, 0.226, 0.892], ["O", 0.1583, 0.3365, 0.6329], ["O", 0.5571, 0.2241, 0.8997], ["Ta", 0.7105, 0.3167, 0.8748], ["O", 0.6965, 0.8414, 0.6315], ["Ta", 0.2123, 0.4908, 0.7674], ["Ta", 0.921, 0.8304, 0.8162], ["O", 0.3209, 0.1356, 0.6329], ["O", 0.8361, 0.1723, 0.635], ["O", 0.8247, 0.47, 0.7415], ["O", 0.9611, 0.4538, 0.867], ["O", 0.9877, 0.1423, 0.9122], ["O", 0.0912, 0.2782, 0.8552], ["O", 0.2817, 0.6719, 0.7829], ["O", 0.3812, 0.3527, 0.9172], ["O", 0.5224, 0.4864, 0.6345], ["O", 0.5286, 0.0272, 0.6323], ["Ta", 0.8252, 0.2889, 0.7305], ["O", 0.97, 0.5198, 0.8053], ["O", 0.8282, 0.6585, 0.963], ["O", 0.7364, 0.7133, 0.8322], ["Ta", 0.5682, 0.5121, 0.8303], ["O", 0.9935, 0.7441, 0.8451], ["Ga", 0.9736, 0.6444, 0.6599], ["Ta", 0.334, 0.4803, 0.9375], ["O", 0.3285, 0.9679, 0.6873], ["O", 0.4907, 0.97, 0.9638], ["O", 0.2206, 0.1875, 0.7836], ["O", 0.0879, 0.347, 0.6841], ["O", 0.3742, 0.3247, 0.8366], ["O", 0.6815, 0.9489, 0.9161], ["O", 0.8259, 0.285, 0.6902], ["Ta", 0.5095, 0.6414, 0.7151], ["O", 0.1504, 0.8164, 0.9637], ["O", 0.3627, 0.839, 0.9131], ["O", 0.1612, 0.3761, 0.801], ["O", 0.6714, 0.7245, 0.6838], ["O", 0.2463, 0.685, 0.8427], ["Ta", 0.1954, 0.5355, 0.6635], ["O", 0.4019, 0.0923, 0.7939], ["O", 0.0011, 0.0138, 0.6321], ["O", 0.6135, 0.305, 0.9619], ["Ta", 0.6011, 0.4317, 0.6681], ["O", 0.0108, 0.5169, 0.6337], ["Ta", 0.2111, 0.9877, 0.6626], ["Ta", 0.0384, 0.1807, 0.6633], ["O", 0.8623, 0.6835, 0.7855], ["O", 0.3163, 0.6525, 0.6321], ["Ta", 0.0516, 0.6087, 0.8409], ["O", 0.1196, 0.6357, 0.6815], ["Ta", 0.1856, 0.2332, 0.8228], ["O", 0.5523, 0.9886, 0.7645], ["O", 0.3245, 0.1671, 0.9668], ["O", 0.0058, 0.8356, 0.6744], ["Ta", 0.4993, 0.8301, 0.9353], ["O", 0.0538, 0.0321, 0.8306], ["O", 0.9888, 0.5, 0.9629], ["O", 0.1671, 0.8373, 0.6323], ["O", 0.6518, 0.2121, 0.8393], ["Ga", 0.3984, 0.7333, 0.817], ["Ta", 0.4432, 0.2288, 0.9328], ["Ta", 0.9237, 0.5949, 0.9369], ["O", 0.4588, 0.7925, 0.7217], ["Ta", 0.8482, 0.0305, 0.9408], ["O", 0.2965, 0.0598, 0.9169], ["Ta", 0.5709, 0.0938, 0.8009], ["O", 0.3114, 0.9719, 0.7413], ["O", 0.359, 0.5859, 0.6857], ["O", 0.5987, 0.0176, 0.6881], ["O", 0.1126, 0.8724, 0.7948], ["O", 0.7929, 0.5342, 0.6776], ["O", 0.6746, 0.8538, 0.965], ["O", 0.0427, 0.4174, 0.7461]]}, "definitions": "The barrier for holes is the channel's valence edge less the insulator's, and that for electrons is the insulator's conduction edge less the channel's. By our own rule, the glass's valence edge passes over one filled level for every 20 anions, which in oxides usually puts it 0.2 to 0.7 eV under the highest, and with nitrogen can put it further. Its conduction edge passes over up to as many empty levels that are spread over fewer than ten atoms.", "run_times": ["r²SCAN and HSE06 on the channel's crystal (8 atoms): 8 s on 16 vCPUs (Intel Xeon).", "melt, quench and vibrations of the glass with PET-MAD, 6 runs (102 atoms): 1,835 to 2,426 s each on 4 vCPUs (AMD EPYC).", "r²SCAN relaxation of the glass in the DFT code, 6 runs (102 atoms): 229 to 603 s each on 16 vCPUs (AMD EPYC).", "levels of the glass in the DFT code, once with HSE06 and twice with dielectric-dependent PBE0, 6 runs (102 atoms): 253 to 460 s each on 16 vCPUs (AMD EPYC, Intel Xeon).", "melt and quench of the insulator on the channel with PET-MAD, 10 runs (275 atoms): 1,042 to 1,812 s each on 16 vCPUs (AMD EPYC).", "r²SCAN relaxation of the stack in the DFT code, 10 runs (371 atoms): 186 to 407 s each on 16 vCPUs (AMD EPYC, Intel Xeon)."]}